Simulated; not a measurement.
{"formula": "InGaAlSb3", "space_group": "Imm2", "property": "infrared spectrum", "method": {"name": "r²SCAN+rVV10, from the harmonic vibrations at Γ and the Born charges, with the response to a field in r²SCAN", "program": "dft", "known_error": "In our tests of r²SCAN on 200 measured infrared and Raman lines of 41 crystals, half of the frequencies were within 1.6% and nine in ten within 7%, soft ones worst, but no intensity was compared with a measurement."}, "notes": ["Only a few kinds of bond are examined in naming a mode's motion, so it may also stretch others.", "The lines are at their harmonic, transverse frequencies. Stability away from Γ wasn't calculated. Intensities are areas, averaged over directions and for a mole of the formula as it's written. A relative one has the largest as 100. Brackets give the direction of the field that is absorbed. Only the main shares of the kinetic energy are given.", "The values leave out spin–orbit coupling.", "The remaining notes are on the crystal's structure and ground state.", "Without spin–orbit coupling, a narrow gap in r²SCAN+rVV10 of a compound of Sb, Te, Hg or Tl can be too wide as well as too narrow.", "With spin–orbit coupling a gap in r²SCAN+rVV10 is usually too narrow, so it needn't be nearer the real one than the gap without."], "caution": "Some of these results are doubtful; see the notes after them.", "structure": {"cell": {"a": 4.417, "b": 4.424, "c": 18.834}, "sites": [["In", "2a", 0, 0, 0], ["Ga", "2a", 0, 0, 0.3305], ["Al", "2a", 0, 0, 0.6705], ["Sb", "2b", 0, 0.5, 0.2509], ["Sb", "2b", 0, 0.5, 0.5911], ["Sb", "2b", 0, 0.5, 0.9095]], "relaxed_in": "r²SCAN+rVV10", "starting_structure": "a calculated one from the Materials Project"}, "values": {"infrared_active_lines": 15, "strongest_line_cm-1": 304, "its_intensity_km_per_mol": 177, "total_intensity_km_per_mol": 890, "highest_polar_longitudinal_frequency_cm-1": 329, "lines": [{"frequency_cm-1": 45, "symmetry": "B1 (∥ a)", "relative_intensity": 0, "raman_active": true, "kinetic_energy": "Sb 52%, In 31%, Ga 16%"}, {"frequency_cm-1": 46, "symmetry": "B2 (∥ b)", "relative_intensity": 1, "raman_active": true, "kinetic_energy": "Sb 54%, In 34%"}, {"frequency_cm-1": 60, "symmetry": "B2 (∥ b)", "relative_intensity": 0, "raman_active": true, "kinetic_energy": "Sb 70%, Ga 20%"}, {"frequency_cm-1": 62, "symmetry": "B1 (∥ a)", "relative_intensity": 0, "raman_active": true, "kinetic_energy": "Sb 74%"}, {"frequency_cm-1": 120, "symmetry": "A1 (∥ c)", "relative_intensity": 0, "raman_active": true, "kinetic_energy": "Sb 67%, In 23%"}, {"frequency_cm-1": 131, "symmetry": "A1 (∥ c)", "relative_intensity": 2, "raman_active": true, "kinetic_energy": "Sb 89%"}, {"frequency_cm-1": 177, "symmetry": "B1 (∥ a)", "relative_intensity": 23, "raman_active": true, "kinetic_energy": "Sb 54%, In 46%"}, {"frequency_cm-1": 182, "symmetry": "B2 (∥ b)", "relative_intensity": 19, "raman_active": true, "kinetic_energy": "Sb 54%, In 44%"}, {"frequency_cm-1": 188, "symmetry": "A1 (∥ c)", "relative_intensity": 37, "raman_active": true, "kinetic_energy": "In 55%, Sb 45%"}, {"frequency_cm-1": 203, "symmetry": "B2 (∥ b)", "relative_intensity": 48, "raman_active": true, "kinetic_energy": "Ga 58%, Sb 40%", "motion": "stretches Ga–Sb"}, {"frequency_cm-1": 207, "symmetry": "B1 (∥ a)", "relative_intensity": 53, "raman_active": true, "kinetic_energy": "Ga 61%, Sb 38%", "motion": "stretches Ga–Sb"}, {"frequency_cm-1": 215, "symmetry": "A1 (∥ c)", "relative_intensity": 47, "raman_active": true, "kinetic_energy": "Ga 72%, Sb 28%", "motion": "stretches Ga–Sb"}, {"frequency_cm-1": 301, "symmetry": "B1 (∥ a)", "relative_intensity": 92, "raman_active": true, "kinetic_energy": "Al 81%, Sb 19%", "motion": "stretches Al–Sb"}, {"frequency_cm-1": 304, "symmetry": "B2 (∥ b)", "relative_intensity": 100, "raman_active": true, "kinetic_energy": "Al 82%, Sb 18%", "motion": "stretches Al–Sb"}, {"frequency_cm-1": 324, "symmetry": "A1 (∥ c)", "relative_intensity": 80, "raman_active": true, "kinetic_energy": "Al 91%", "motion": "stretches Al–Sb"}]}, "ground_state": {"method": "r²SCAN+rVV10", "program": "dft", "energy_above_hull_meV_per_atom": 13, "magnetic_order": "none"}, "notes_on_the_results": {"notes": ["By symmetry, the optical modes are 5A1 + 5B1 + 5B2, seen in both Raman and infrared spectra.", "The second strongest line, at 301 cm⁻¹, is 92% as strong as the strongest, so a small error could make them change places.", "The Born charges, as means over directions and each element's atoms, are 2.14 for In, 1.93 for Ga, 1.77 for Al and −1.95 for Sb."]}, "run_times": {"this_property": ["r²SCAN+rVV10 finite-difference Γ-point phonons with their ground state (6 atoms, 200 k-points): 62 s on 16 vCPUs (AMD EPYC).", "r²SCAN DFPT permittivity and Born charges with their ground state (6 atoms, 200 k-points, further k-points of its own for the field's response): 41 s on 16 vCPUs (AMD EPYC).", "Together these used 27 vCPU-minutes."]}}